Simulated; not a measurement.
{"formula": "Ni2Si", "space_group": "Cmcm", "property": "plasma frequency and Fermi velocity", "method": {"name": "r²SCAN", "program": "The DFT code and BoltzTraP2 26.3.1", "known_error": "In our tests on 28 metals, its plasma frequencies missed the measured ones by 13% in the median and were mostly too high, most of all in the magnets Fe and FeSn, at 1.7 and 2.6 times the measured."}, "notes": ["BoltzTraP2 interpolated the bands from 528 irreducible k-points. The sums over the Fermi surface are at 300 K, without spin–orbit coupling. The plasma frequency is Drude's, unscreened. All electrons are taken to have one mean free path λ, which isn't calculated. Correlations that make electrons heavier are left out."], "structure": {"cell": {"a": 3.327, "b": 10.678, "c": 3.587}, "sites": [["Ni", "4c", 0, 0.0744, 0.25], ["Ni", "4c", 0, 0.7544, 0.25], ["Si", "4c", 0, 0.4008, 0.25]], "relaxed_in": "r²SCAN", "starting_structure": "a calculated one from the Alexandria database"}, "values": {"plasma_frequency_eV": 4.27, "rms_fermi_velocity_1e5_m_per_s": 3.6, "resistivity_times_mean_free_path_1e-16_ohm_m2": 11.4, "lowest_plasma_frequency_eV": 3.55, "highest_plasma_frequency_eV": 4.61, "resistivity_times_mean_free_path_along_best_axis_1e-16_ohm_m2": 10.5, "resistivity_times_mean_free_path_along_worst_axis_1e-16_ohm_m2": 12.3}, "measured": ["Measured on Ni2Si (Pnma): plasma energy 2.4 eV (optical)."], "ground_state": {"method": "r²SCAN", "program": "dft", "energy_above_hull_meV_per_atom": 91, "magnetic_order": "none"}, "notes_on_the_results": {"notes": ["The plasma frequency is 4.61 eV along b, 4.57 along a and 3.55 along c, with a root mean square of 4.27. On their own k-mesh, these sums have 0.57 states per eV and atom at the Fermi level.", "The resistivity times λ is 10.5 × 10⁻¹⁶ Ω m² along a, 11.7 along b and 12.3 along c, with a harmonic mean of 11.4.", "The remaining notes are on the crystal's structure and ground state.", "The crystal lies 91 meV per atom above another structure of this formula, a measured one (COD 2310985) in space group Pnma."]}, "run_times": {"this_property": ["r²SCAN single point with band energies, 2 runs (6 atoms, 672 k-points): 15 s (bands at 216 k-points) and 21 s (bands at 320 k-points) on 4 vCPUs (AMD EPYC).", "r²SCAN single point with band energies (6 atoms, 672 k-points, bands at 528 k-points): 7 s on 16 vCPUs (AMD EPYC).", "BoltzTraP2, band interpolation and Boltzmann transport, 2 runs (6 atoms, 4 bands): 6 s (216 irreducible k-points) and 6 s (528 irreducible k-points) on 4 vCPUs (AMD EPYC).", "Together these used 5.1 vCPU-minutes."]}}